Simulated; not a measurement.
{"formula": "Ti2Ni2PdPtAl2", "space_group": "P-4m2", "property": "Bader charges", "method": {"name": "r²SCAN, with Bader's analysis of the density", "program": "our DFT code", "known_error": "In our tests on over 100 crystals, our DFT code's and VASP's mean charges of an element differed by 0.01 e in the median, and by about 0.3 e at most, in perchlorates, where our DFT code's match a calculation with all the electrons."}, "notes": ["Sites are numbered by element in the order of the structure's list, and are given only where an element's atoms differ by 0.05 e or more.", "A Bader charge is not an oxidation state: in a salt it's usually smaller, and in an alloy it also counts how the atoms share the space.", "Our own script averages the atoms' charges, and gives any maximum of the density on a bond between two like atoms of a non-metal or metalloid to those atoms.", "Electrons between the atoms, as in an electride, count as an atom's unless the density has a maximum there.", "The values leave out spin–orbit coupling."], "values": {"mean_charges_e": {"Ti": 1.5, "Ni": -0.94, "Pd": -1.92, "Pt": -2.5, "Al": 1.65}, "charges_of_unlike_sites_e": {"Ni1": -1.0, "Ni2": -0.89}, "mean_basin_volumes_Å3": {"Ti": 9.4, "Ni": 15.6, "Pd": 21.7, "Pt": 24.9, "Al": 7.2}}, "structure": {"cell": {"a": 4.288, "c": 6.031}, "sites": [["Ti", "2g", 0, 0.5, 0.2509], ["Ni", "1a", 0, 0, 0], ["Ni", "1c", 0.5, 0.5, 0.5], ["Pd", "1b", 0.5, 0.5, 0], ["Pt", "1d", 0, 0, 0.5], ["Al", "2g", 0, 0.5, 0.7521]], "relaxed_in": "r²SCAN", "starting_structure": "a calculated one from the Open Quantum Materials Database"}, "ground_state": {"method": "r²SCAN", "program": "our DFT code", "energy_above_hull_meV_per_atom": 50, "magnetic_order": "none"}, "run_times": {"this_property": ["Our DFT code, r²SCAN single point with Bader charges (8 atoms, 768 k-points): 40 s on 4 vCPUs (AMD EPYC)."]}}